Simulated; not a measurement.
{"formula": "Ca2Pd3AlSi4", "space_group": "P-4m2", "property": "Bader charges", "method": {"name": "r²SCAN, with Bader's analysis of the density", "program": "our DFT code", "known_error": "In our tests on over 100 crystals, our DFT code's and VASP's mean charges of an element differed by 0.01 e in the median, and by about 0.3 e at most, in perchlorates, where our DFT code's match a calculation with all the electrons."}, "notes": ["Sites are numbered by element in the order of the structure's list, and are given only where an element's atoms differ by 0.05 e or more.", "A Bader charge is not an oxidation state: in a salt it's usually smaller, and in an alloy it also counts how the atoms share the space.", "Our own script averages the atoms' charges, and gives any maximum of the density on a bond between two like atoms of a non-metal or metalloid to those atoms.", "Electrons between the atoms, as in an electride, count as an atom's unless the density has a maximum there."], "structure": {"cell": {"a": 4.085, "c": 10.52}, "sites": [["Ca", "2g", 0, 0.5, 0.2535], ["Pd", "1a", 0, 0, 0], ["Pd", "2g", 0, 0.5, 0.6262], ["Al", "1b", 0.5, 0.5, 0], ["Si", "1c", 0.5, 0.5, 0.5], ["Si", "1d", 0, 0, 0.5], ["Si", "2g", 0, 0.5, 0.8569]], "relaxed_in": "r²SCAN", "starting_structure": "a calculated one from the Alexandria database"}, "values": {"mean_charges_e": {"Ca": 1.4, "Pd": -1.18, "Al": 1.76, "Si": -0.26}, "charges_of_unlike_sites_e": {"Pd1": -0.98, "Pd2": -1.28, "Si1": 0.46, "Si2": 0.44, "Si3": -0.96}, "mean_basin_volumes_Å3": {"Ca": 13.2, "Pd": 22.0, "Al": 8.0, "Si": 18.8}}, "ground_state": {"method": "r²SCAN", "program": "our DFT code", "energy_above_hull_meV_per_atom": 50, "magnetic_order": "none"}, "run_times": {"this_property": ["Our DFT code, r²SCAN single point with Bader charges (10 atoms, 486 k-points): 29 s on 4 vCPUs (AMD EPYC)."]}}